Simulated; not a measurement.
{"formula": "Y3Fe2Ru4", "space_group": "P-1", "property": "electric field gradients and quadrupole couplings", "method": {"name": "r²SCAN", "program": "dft", "known_error": "In our tests on 74 crystals, none a known magnet or with a U, 83 quadrupole couplings lay typically 10% from the measured ones, but small ones can be far off, and in four salts with nearly degenerate d orbitals Fe's Mössbauer splittings were mostly 1.6 to 3 times too large."}, "notes": ["The gradients are for atoms at rest. Vzz is the tensor's principal value of largest size. A coupling is the size of eQVzz/h, for the isotope's tabulated quadrupole moment Q (Stone, IAEA, INDC(NDS)-0833, 2021). A site's number counts its element's sites in the structure's order.", "The gradients are those of the magnetic state, whose order, uneven filling of the orbitals or slight distortion can give a site a gradient or an asymmetry that the structure's symmetry forbids. Where it makes a site's atoms differ, the largest is given. An NQR line leaves out the hyperfine field of that order, which would split it.", "The remaining notes are on the crystal's structure and ground state.", "r²SCAN can give a metal moments that are too large, or that the real one lacks, and can choose the wrong order."], "caution": "Some of these results are doubtful; see the notes after them.", "values": {"sites": {"Y1": {"Vzz_1e21_V_per_m2": 0.61, "asymmetry": 0.5}, "Y2": {"Vzz_1e21_V_per_m2": 0.67, "asymmetry": 0.09}, "Y3": {"Vzz_1e21_V_per_m2": -1.06, "asymmetry": 0.49}, "Fe1": {"Vzz_1e21_V_per_m2": -4.11, "asymmetry": 0.18}, "Fe2": {"Vzz_1e21_V_per_m2": -4.39, "asymmetry": 0.3}, "Fe3": {"Vzz_1e21_V_per_m2": -2.98, "asymmetry": 0.08}, "Ru1": {"Vzz_1e21_V_per_m2": -6.75, "asymmetry": 0.25, "Vzz_axis": "at 38° to its shortest bond (to Fe)", "isotope": "101Ru", "quadrupole_coupling_size_MHz": 75.1, "highest_NQR_line_MHz": 22.3}, "Ru2": {"Vzz_1e21_V_per_m2": -4.53, "asymmetry": 0.79, "Vzz_axis": "at 45° to its shortest bond (to Fe)", "isotope": "101Ru", "quadrupole_coupling_size_MHz": 50.4, "highest_NQR_line_MHz": 13.8}, "Ru3": {"Vzz_1e21_V_per_m2": -4.05, "asymmetry": 0.91, "Vzz_axis": "at 40° to its shortest bond (to Fe)", "isotope": "101Ru", "quadrupole_coupling_size_MHz": 45.0, "highest_NQR_line_MHz": 12.1}, "Ru4": {"Vzz_1e21_V_per_m2": -6.22, "asymmetry": 0.31, "Vzz_axis": "along c", "isotope": "101Ru", "quadrupole_coupling_size_MHz": 69.2, "highest_NQR_line_MHz": 20.4}, "Ru5": {"Vzz_1e21_V_per_m2": -3.86, "asymmetry": 0.88, "Vzz_axis": "at 38° to its shortest bond (to Fe)", "isotope": "101Ru", "quadrupole_coupling_size_MHz": 42.9, "highest_NQR_line_MHz": 11.6}}}, "structure": {"cell": {"a": 5.198, "b": 5.22, "c": 13.147, "alpha": 88.06, "beta": 88.52, "gamma": 61.43}, "sites": [["Y", "2i", 0.1655, 0.1684, 0.4587], ["Y", "2i", 0.1597, 0.1679, 0.21], ["Y", "2i", 0.5028, 0.5003, 0.874], ["Fe", "1a", 0, 0, 0], ["Fe", "1d", 0.5, 0, 0], ["Fe", "2i", 0.3418, 0.3324, 0.6661], ["Ru", "1c", 0, 0.5, 0], ["Ru", "1h", 0.5, 0.5, 0.5], ["Ru", "2i", 0.1567, 0.6704, 0.3317], ["Ru", "2i", 0.1765, 0.1623, 0.8372], ["Ru", "2i", 0.3386, 0.8321, 0.6669]], "relaxed_in": "r²SCAN", "starting_structure": "a calculated one from the Materials Project"}, "ground_state": {"method": "r²SCAN", "program": "dft", "energy_above_hull_meV_per_atom": 0, "magnetic_order": "ferromagnetic"}, "notes_on_the_results": {"notes": ["By Löwdin's projections, Ru1's d orbitals hold 7.45 electrons, and dxy + dx²−y² − (dxz + dyz)/2 − dz² is +0.16, with z along the axis of Vzz; Ru2's d orbitals hold 7.40 electrons, and dxy + dx²−y² − (dxz + dyz)/2 − dz² is +0.23, with z along the axis of Vzz; Ru4's d orbitals hold 7.43 electrons, and dxy + dx²−y² − (dxz + dyz)/2 − dz² is +0.17, with z along the axis of Vzz. These counts move charge from anions to cations, so they compare only between sites with like neighbours, and to about 0.03 electron. A positive imbalance makes Vzz more positive, but uneven p orbitals, which aren't counted, often outweigh it.", "At Y1, Y2, Y3, Fe1, Fe2 and Fe3, a coarser mesh of k-points may change the gradient by up to a quarter, or by 0.04 × 10²¹ V/m² where it is small.", "Where the asymmetry is near 1, Vzz's sign and axis say little.", "The remaining notes are on the crystal's structure and ground state.", "The ground state leaves out spin–orbit coupling, which is strong on Ru, and can change or remove the moments, and with them the order and any gap."]}, "run_times": {"this_property": ["r²SCAN single point with electric field gradients, 2 runs (18 atoms, spin-polarised): 3.9 min (320 k-points) and 6.4 min (672 k-points) on 16 vCPUs (AMD EPYC).", "r²SCAN single point (18 atoms, 400 k-points, spin-polarised): 5.1 min on 16 vCPUs (AMD EPYC).", "Together these used 4.1 vCPU-hours."]}}